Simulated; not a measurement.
{"formula": "AgI2", "space_group": "P-1", "property": "orbital make-up of the electronic states", "method": {"name": "r²SCAN+rVV10, with Löwdin's projections of the states", "program": "our DFT code", "known_error": "In our tests on 61 crystals, our DFT code and VASP agreed within 0.05 eV on a centre and 1 point on a share nine times in ten, but another choice of orbitals often changes a share by 10 to 60% of itself, and typically moves a centre by 0.1 eV, or by 0.3 for an early metal's d and 0.7 for a metal's p."}, "notes": ["Our DFT code projects the states on free atoms' orbitals, made orthogonal by Löwdin's method, and our own script averages over energy, so counts and shares are approximate.", "A shell's centre is the mean energy of the middle 80% of its filled states, over all its element's atoms, and its marks are the means around their 10% and 90% points. Its count includes its share of the bonds, so a formally empty shell has one too.", "Energies are from the valence-band top, and states are counted down to −12 eV, or −17 for I 5p. A shell may have gaps between its marks, so its centre is a mean and needn't be a level. Weight in a distant band can pull a mark far out, and the centre too.", "The shares of the highest filled and the lowest empty state are means over any states that are degenerate with them. Those within 0.3 eV can differ, since a flatter band nearby can outweigh that state.", "The rest of the states lies in shells that aren't named, such as most elements' outer s, or in no orbital, as between the atoms. Most metals' empty p shells aren't projected on, so their neighbours' counts and shares take in part of that weight.", "These states are calculated without spin–orbit coupling, which would split I 5p."], "caution": "The crystal's structure or ground state is in some doubt; see the notes after the results.", "structure": {"cell": {"a": 4.574, "b": 5.346, "c": 9.126, "alpha": 100.61, "beta": 101.2, "gamma": 98.26}, "sites": [["Ag", "2i", 0.212, -0.0012, 0.1376], ["I", "2i", 0.2233, 0.6728, 0.8509], ["I", "2i", 0.2899, 0.7871, 0.3999]], "relaxed_in": "r²SCAN+rVV10", "starting_structure": "a calculated one from the Alexandria database"}, "values": {"filled_shells": {"Ag 4d": {"electrons_per_atom": 9.9, "centre_eV": -3.16, "lower_mark_eV": -4.1, "upper_mark_eV": -1.4}, "I 5p": {"electrons_per_atom": 5.2, "centre_eV": -2.29, "lower_mark_eV": -4.5, "upper_mark_eV": -0.6}}, "shares_within_0.3_eV_of_the_valence_band_top_percent": {"I 5p": 80, "Ag 4d": 18, "the rest": 2}, "shares_within_0.3_eV_of_the_conduction_band_bottom_percent": {"I 5p": 88, "Ag 4d": 2, "the rest": 10}, "shares_of_the_highest_filled_state_percent": {"I 5p": 79, "Ag 4d": 19, "the rest": 2}, "shares_of_the_lowest_empty_state_percent": {"I 5p": 90, "Ag 4d": 2, "the rest": 9}}, "ground_state": {"method": "r²SCAN+rVV10", "program": "our DFT code", "energy_above_hull_meV_per_atom": 10, "magnetic_order": "none"}, "notes_on_the_results": {"notes": ["The remaining notes are on the crystal's structure and ground state.", "At its size, the gap in r²SCAN+rVV10 is typically 20 to 40% too narrow, by our tests, and can be under half the real one."]}, "run_times": {"this_property": ["Our DFT code, r²SCAN+rVV10 single point with density of states (6 atoms, 90 k-points, 1,001-point k-mesh for the density of states): 48 s on 16 vCPUs (Intel Xeon)."]}}